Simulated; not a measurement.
{"material": "Re₃B on SiGe(001)", "family": "metallic compounds on silicon and germanium", "design": {"semiconductor": "SiGe", "face": "(001)", "contact": "Re3B"}, "name": "Re₃B on SiGe(001)", "semiconductor": "SiGe", "semiconductor_face": "(001)", "contact": "Re3B", "contact_structure": "relaxed from COD 1511311", "contact_space_group": "Cmcm", "spin": "none, so any magnetic order is left out", "terminating_element": null, "segregated_element": null, "method": "Periodic cells of alternating semiconductor and contact, each with two interfaces and its own orientation of the contact, which takes the strain. The learned potential PET-MAD chose each cell's endings and arrangement. Our DFT code then relaxed all but the semiconductor's middle in r²SCAN (PAW, 480 eV). A barrier joins r²SCAN's Fermi level to the bulk's HSE06 band edges through the electrostatic potential in that middle, with spin–orbit coupling in the valence edge. It and the interface energy are means of the cell's two interfaces. The interface energy is against the bulk semiconductor and the strained contact, whose strain energy is the learned potential's, at the chemical potentials given, which are in the middle of any range that is left free, and against the pure element for any added atoms. That with no reservoir has each cell at the potentials that favour it least, of those that the two crystals allow. A relaxation has settled once its forces are under 0.12 eV/Å and the next step promises under 0.03 eV, or once they are under 0.35 eV/Å and two steps have gained under 0.03 eV.", "check_against_measurements": {"summary": "This method failed its comparison with measurements on such contacts. Against published barriers of 12 compound contacts on Si and Ge, half of them sputtered nitrides and most with one reading, it was 0.30 eV off (root mean square). The difference between two contacts was 0.36 eV off, which is worse than the 0.26 eV of predicting none, and had the right sign in only 7 of 18 pairs that differ by 0.2 eV or more. Three of the nitrides, including the worst miss, had an amorphous layer at the interface, which the calculation lacks, but it fails without them too. SiGe and interface energies are unchecked. So these values are this method's, and aren't known to be a real contact's.", "properties": {}}, "notes": ["every interface is clean and at 0 K; the search lets the outer 3 to 4 Å of each crystal mix, which for a reactive metal can take up most or all of the contact, as that may be only 11 Å thick", "the search is short and can miss the lowest arrangement, and the barriers have no image lowering or band bending", "the k-mesh is shifted to leave out the zone's centre, so states at a band's very edge aren't sampled; a negative barrier means that the Fermi level lies in the band, and its size is rough", "VASP supplied the band edges' small steps from the k-mesh to the true extrema, and the spin–orbit shift", "SiGe is an ordered crystal, which stands for the alloy with equal parts"], "electron_barrier_eV": 0.67, "hole_barrier_eV": 0.36, "hse06_band_gap_eV": 1.03, "interface_energy_J_per_m2": 1.33, "interface_energy_with_no_reservoir_J_per_m2": 1.33, "values_are": "means over the cells", "cells_without_a_result": 0, "barrier_standard_error_eV": 0.08, "barrier_standard_error_is": "from the 0.14 eV by which such a contact's cells usually scatter", "chemical_potentials_against_the_elements_eV": {"Si": 0.01, "Ge": 0.01, "Re": -0.15, "B": -0.47}, "cells": [{"contact_face": "(001)", "contact_strains_percent": [2.6, -3.2], "area_angstrom2": 107.6, "formula": "B32Ge64Re96Si72", "electron_barrier_eV": 0.65, "hole_barrier_eV": 0.39, "interface_energy_J_per_m2": 1.55, "k_mesh": [4, 2, 1], "largest_force_eV_per_angstrom": 0.088, "relaxation_settled": true, "thickest_mixed_layer_angstrom": 0.0, "contact_atoms": 128, "contact_atoms_over_3.6_angstrom_from_the_semiconductors": 81, "structure_from_the_learned_potential": {"lattice_angstrom": [[3.921, 7.841, 0.0], [-11.762, 3.921, 0.0], [6.208, 0.722, 41.292]], "species": ["Re", "Re", "Re", "Re", "Re", "Re", "Re", "Re", "B", "B", "B", "B", "B", "B", "Re", "B", "Re", "Re", "Re", "Re", "Re", "Re", "Re", "B", "Re", "Re", "Re", "Re", "Re", "Re", "Re", "Re", "Si", "Si", "Si", "Si", "Si", "Si", "Si", "Si", "Ge", "Ge", "Ge", "Ge", "Ge", "Ge", "Ge", "Si", "Si", "Si", "Si", "Si", "Si", "Si", "Ge", "Ge", "Ge", "Ge", "Ge", "Ge", "Ge", "Si", "Si", "Si", "Si", "Si", "Si", "Si", "Ge", "Ge", "Ge", "Ge", "Ge", "Ge", "Ge", "Si", "Si", "Si", "Si", "Si", "Si", "Si", "Ge", "Ge", "Ge", "Ge", "Ge", "Ge", "Ge", "Si", "Si", "Si", "Si", "Si", "Si", "Si", "Ge", "Ge", "Ge", "Ge", "Ge", "Ge", "Ge", "Si", "Si", "Si", "Si", "Si", "Si", "Si", "Ge", "Ge", "Ge", "Ge", "Ge", "Ge", "Ge", "Si", "Si", "Si", "Si", "Si", "Si", "Si", "Ge", "Ge", "Ge", "Ge", "Ge", "Ge", "Ge", "Si", "Si", "Si", "Si", "Si", "Si", "Si", "Ge", "Ge", "Ge", "Ge", "Ge", "Ge", "Ge", "Si", "Si", "Si", "Si", "Si", "Si", "Si", "Ge", "Ge", "Ge", "Ge", "Ge", "Ge", "Ge", "Si", "Si", "Ge", "Si", "Si", "Si", "Si", "Si", "Si", "Re", "Re", "Re", "Re", "Re", "Re", "Re", "Re", "Re", "Re", "Re", "Re", "Re", "Re", "Re", "Re", "B", "B", "B", "B", "B", "B", "B", "B", "Re", "Re", "Re", "Re", "Re", "Re", "Re", "Re", "Re", "Re", "Re", "Re", "Re", "Re", "Re", "Re", "Re", "Re", "Re", "Re", "Re", "Re", "Re", "Re", "B", "B", "B", "B", "B", "B", "B", "B", "Re", "Re", "Re", "Re", "Re", "Re", "Re", "Re", "Re", "Re", "Re", "Re", "Re", "Re", "Re", "Re", "B", "B", "B", "B", "B", "B", "B", "B", "Re", "Re", "Re", "Re", "Re", "Re", "Re", "Re", "Re", "Re", "Re", "Re", "Re", "Re", "Re", "Re"], "cartesian_positions_angstrom": [[1.581, 8.209, -15.923], [-6.785, 8.714, -15.901], [-5.801, 3.793, -15.878], [-9.229, 7.252, -15.892], [-3.302, 5.276, -15.871], [-4.332, 10.183, -15.87], [0.118, 1.901, -15.891], [-0.861, 6.708, -15.853], [3.374, 7.976, -14.674], [-4.991, 8.407, -14.638], [-3.999, 3.568, -14.643], [-2.576, 9.886, -14.59], [-7.428, 6.936, -14.575], [-9.922, 5.441, -14.495], [-0.485, 9.188, -14.509], [0.851, 6.531, -14.422], [2.894, 5.762, -14.456], [-1.937, 2.848, -14.47], [-5.407, 6.154, -14.426], [0.438, 4.319, -14.416], [-7.875, 4.712, -14.392], [-2.945, 7.639, -14.414], [-6.371, 11.071, -14.387], [-1.614, 5.068, -14.354], [-6.672, 8.578, -13.261], [-9.135, 7.087, -13.269], [1.689, 8.211, -13.266], [-5.663, 3.546, -13.233], [0.144, 1.698, -13.158], [-4.179, 9.866, -13.092], [-3.366, 5.112, -13.112], [-0.817, 6.705, -13.082], [-1.91, 8.921, -12.472], [-7.978, 11.026, -12.441], [-3.417, 2.684, -12.443], [-4.598, 7.431, -12.387], [-7.642, 4.321, -12.006], [0.679, 3.919, -11.985], [-7.948, 7.807, -11.317], [0.42, 7.817, -11.29], [-3.891, 5.727, -10.654], [0.03, 1.857, -10.604], [-4.042, 9.935, -10.552], [-0.09, 5.628, -10.46], [-7.846, 9.926, -10.301], [-7.844, 5.782, -10.156], [-3.88, 1.995, -10.162], [-2.035, 5.859, -9.097], [-2.08, 9.866, -9.078], [-5.746, 5.821, -9.061], [1.889, 5.932, -9.039], [-1.826, 2.002, -9.013], [-5.867, 9.843, -8.998], [-9.9, 5.847, -8.998], [-1.979, 7.855, -7.708], [-5.845, 7.817, -7.675], [1.952, 3.937, -7.653], [1.952, 7.874, -7.621], [-5.874, 3.918, -7.606], [-1.938, 3.957, -7.622], [-9.828, 3.925, -7.572], [-0.027, -0.01, -6.216], [0.015, 3.937, -6.236], [-7.84, 3.933, -6.229], [-7.827, 7.833, -6.273], [-0.028, 7.857, -6.265], [-3.906, 3.906, -6.238], [-3.91, 7.84, -6.257], [0.0, 1.96, -4.852], [0.0, 5.881, -4.852], [-7.841, 5.881, -4.852], [-7.841, 9.802, -4.852], [-3.921, 1.96, -4.852], [-3.921, 5.881, -4.852], [-3.921, 9.802, -4.852], [-5.881, 9.802, -3.465], [-9.802, 5.881, -3.465], [-5.881, 1.96, -3.465], [-5.881, 5.881, -3.465], [1.96, 5.881, -3.465], [-1.96, 1.96, -3.465], [-1.96, 5.881, -3.465], [-9.802, 3.921, -2.079], [1.96, 3.921, -2.079], [-5.881, 3.921, -2.079], [-5.881, 7.841, -2.079], [1.96, 7.841, -2.079], [-1.96, 3.921, -2.079], [-1.96, 7.841, -2.079], [-3.921, 7.841, -0.693], [-7.841, 3.921, -0.693], [0.0, 7.841, -0.693], [-3.921, 3.921, -0.693], [-7.841, 7.841, -0.693], [0.0, 0.0, -0.693], [0.0, 3.921, -0.693], [-3.921, 9.802, 0.693], [-7.841, 5.881, 0.693], [-3.921, 1.96, 0.693], [-3.921, 5.881, 0.693], [-7.841, 9.802, 0.693], [0.0, 1.96, 0.693], [0.0, 5.881, 0.693], [-1.96, 5.881, 2.079], [-5.881, 1.96, 2.079], [1.96, 5.881, 2.079], [-1.96, 1.96, 2.079], [-5.881, 5.881, 2.079], [-5.881, 9.802, 2.079], [-9.802, 5.881, 2.079], [-1.96, 7.841, 3.465], [-5.881, 3.921, 3.465], [1.96, 7.841, 3.465], [-1.96, 3.921, 3.465], [-5.881, 7.841, 3.465], [-9.802, 3.921, 3.465], [1.96, 3.921, 3.465], [0.0, 3.921, 4.852], [0.0, 7.841, 4.852], [-7.841, 7.841, 4.852], [0.0, 0.0, 4.852], [-3.921, 3.921, 4.852], [-3.921, 7.841, 4.852], [-7.841, 3.921, 4.852], [-0.028, 5.894, 6.248], [-3.904, 1.954, 6.247], [-7.842, 9.789, 6.225], [-0.012, 1.958, 6.241], [-3.9, 5.883, 6.254], [-3.903, 9.798, 6.245], [-7.849, 5.887, 6.25], [1.952, 5.916, 7.595], [-5.883, 9.722, 7.606], [-5.871, 5.905, 7.624], [-9.825, 5.882, 7.635], [-5.856, 2.009, 7.643], [-1.955, 1.897, 7.662], [-1.962, 5.882, 7.701], [-9.83, 3.843, 8.925], [1.894, 3.988, 8.967], [-1.957, 3.838, 9.052], [-1.959, 7.921, 9.055], [-5.872, 3.986, 9.041], [-5.873, 7.802, 9.09], [2.05, 7.786, 9.105], [-7.905, 3.945, 10.303], [-7.931, 7.857, 10.369], [0.036, 7.727, 10.396], [-3.906, 4.126, 10.412], [-0.008, 3.826, 10.448], [-7.715, 11.656, 10.513], [-3.894, 7.96, 10.528], [-8.669, 5.89, 11.437], [-0.594, 5.816, 11.746], [-3.102, 6.052, 11.759], [0.588, 1.882, 11.822], [-7.56, 9.643, 11.888], [-3.96, 9.954, 11.857], [0.104, 8.666, 12.566], [-3.991, 3.78, 12.705], [-5.803, 2.155, 13.122], [-7.932, 5.224, 13.613], [2.66, 6.15, 13.726], [-5.612, 6.747, 13.75], [0.405, 4.6, 13.784], [-2.105, 2.92, 13.774], [-10.446, 3.734, 13.834], [-3.041, 7.978, 13.853], [0.138, 2.091, 14.383], [-6.773, 9.001, 14.375], [-4.314, 10.543, 14.395], [-3.354, 5.58, 14.413], [-0.823, 6.923, 14.464], [-5.754, 4.19, 14.479], [1.63, 8.365, 14.534], [-9.194, 7.503, 14.535], [-2.106, 9.436, 15.687], [-1.175, 4.435, 15.745], [-4.598, 7.953, 15.756], [-9.475, 4.975, 15.809], [-7.042, 6.463, 15.798], [-8.013, 11.288, 15.817], [-3.59, 2.972, 15.799], [1.29, 5.893, 15.84], [-0.093, 8.57, 15.793], [-5.94, 10.504, 15.8], [-8.384, 9.055, 15.818], [-1.52, 2.156, 15.848], [-2.511, 7.13, 15.842], [0.88, 3.628, 15.865], [-4.961, 5.711, 15.884], [-7.44, 4.184, 15.902], [-4.213, 10.336, 17.17], [0.19, 1.971, 17.203], [-0.793, 6.878, 17.19], [-5.678, 3.98, 17.18], [-3.221, 5.423, 17.188], [-6.674, 8.886, 17.193], [1.637, 8.361, 17.217], [-9.139, 7.407, 17.21], [2.796, 6.152, 18.128], [-4.563, 1.748, 18.069], [-3.075, 8.14, 18.045], [-10.431, 3.7, 18.111], [-2.111, 3.217, 18.08], [-7.984, 5.18, 18.1], [0.325, 4.667, 18.11], [-5.528, 6.666, 18.071], [-7.602, 7.633, 19.481], [0.722, 7.132, 19.516], [-1.722, 5.664, 19.508], [-5.142, 9.107, 19.47], [-0.748, 0.762, 19.51], [-6.617, 2.735, 19.473], [-10.056, 6.157, 19.503], [-4.165, 4.205, 19.493], [-2.808, 1.494, 19.402], [-6.219, 4.94, 19.399], [-8.671, 3.465, 19.421], [-0.356, 2.951, 19.425], [-3.766, 6.412, 19.374], [2.093, 4.434, 19.433], [-1.328, 7.865, 19.383], [-7.204, 9.828, 19.442], [2.829, 6.052, 20.823], [-4.519, 1.64, 20.786], [-3.037, 8.016, 20.767], [-10.393, 3.611, 20.814], [-2.075, 3.105, 20.799], [-7.935, 5.083, 20.803], [0.374, 4.577, 20.817], [-5.479, 6.55, 20.777], [1.689, 8.309, 21.828], [-5.64, 3.916, 21.807], [-4.166, 10.283, 21.788], [0.219, 1.94, 21.82], [-3.2, 5.379, 21.822], [-9.084, 7.334, 21.799], [-0.757, 6.842, 21.83], [-6.623, 8.807, 21.779], [-8.336, 8.954, 23.176], [-0.018, 8.444, 23.223], [-2.468, 6.983, 23.218], [-5.885, 10.424, 23.164], [-1.492, 2.072, 23.217], [-7.351, 4.049, 23.19], [0.966, 3.541, 23.209], [-4.907, 5.527, 23.212], [-3.546, 2.82, 23.11], [-6.964, 6.259, 23.098], [-9.426, 4.777, 23.116], [-1.1, 4.284, 23.123], [-4.519, 7.734, 23.082], [1.358, 5.754, 23.136], [-2.074, 9.195, 23.095], [-7.946, 11.154, 23.132], [1.738, 8.188, 24.55], [-5.592, 3.796, 24.545], [-4.14, 10.178, 24.511], [0.266, 1.813, 24.531], [-3.165, 5.262, 24.552], [-9.016, 7.246, 24.509], [-0.72, 6.725, 24.552], [-6.576, 8.726, 24.496]]}, "structure_relaxed_in_r2scan": {"lattice_angstrom": [[3.921, 7.841, 0.0], [-11.762, 3.921, 0.0], [6.282, 0.507, 41.275]], "species": ["Re", "Re", "Re", "Re", "Re", "Re", "Re", "Re", "B", "B", "B", "B", "B", "B", "Re", "B", "Re", "Re", "Re", "Re", "Re", "Re", "Re", "B", "Re", "Re", "Re", "Re", "Re", "Re", "Re", "Re", "Si", "Si", "Si", "Si", "Si", "Si", "Si", "Si", "Ge", "Ge", "Ge", "Ge", "Ge", "Ge", "Ge", "Si", "Si", "Si", "Si", "Si", "Si", "Si", "Ge", "Ge", "Ge", "Ge", "Ge", "Ge", "Ge", "Si", "Si", "Si", "Si", "Si", "Si", "Si", "Ge", "Ge", "Ge", "Ge", "Ge", "Ge", "Ge", "Si", "Si", "Si", "Si", "Si", "Si", "Si", "Ge", "Ge", "Ge", "Ge", "Ge", "Ge", "Ge", "Si", "Si", "Si", "Si", "Si", "Si", "Si", "Ge", "Ge", "Ge", "Ge", "Ge", "Ge", "Ge", "Si", "Si", "Si", "Si", "Si", "Si", "Si", "Ge", "Ge", "Ge", "Ge", "Ge", "Ge", "Ge", "Si", "Si", "Si", "Si", "Si", "Si", "Si", "Ge", "Ge", "Ge", "Ge", "Ge", "Ge", "Ge", "Si", "Si", "Si", "Si", "Si", "Si", "Si", "Ge", "Ge", "Ge", "Ge", "Ge", "Ge", "Ge", "Si", "Si", "Si", "Si", "Si", "Si", "Si", "Ge", "Ge", "Ge", "Ge", "Ge", "Ge", "Ge", "Si", "Si", "Ge", "Si", "Si", "Si", "Si", "Si", "Si", "Re", "Re", "Re", "Re", "Re", "Re", "Re", "Re", "Re", "Re", "Re", "Re", "Re", "Re", "Re", "Re", "B", "B", "B", "B", "B", "B", "B", "B", "Re", "Re", "Re", "Re", "Re", "Re", "Re", "Re", "Re", "Re", "Re", "Re", "Re", "Re", "Re", "Re", "Re", "Re", "Re", "Re", "Re", "Re", "Re", "Re", "B", "B", "B", "B", "B", "B", "B", "B", "Re", "Re", "Re", "Re", "Re", "Re", "Re", "Re", "Re", "Re", "Re", "Re", "Re", "Re", "Re", "Re", "B", "B", "B", "B", "B", "B", "B", "B", "Re", "Re", "Re", "Re", "Re", "Re", "Re", "Re", "Re", "Re", "Re", "Re", "Re", "Re", "Re", "Re"], "cartesian_positions_angstrom": [[1.573, 8.268, -15.917], [-6.804, 8.746, -15.908], [-5.817, 3.815, -15.865], [-9.246, 7.322, -15.906], [-3.324, 5.312, -15.861], [-4.341, 10.196, -15.882], [0.102, 1.946, -15.911], [-0.887, 6.763, -15.862], [3.381, 7.989, -14.68], [-4.996, 8.402, -14.647], [-3.996, 3.546, -14.669], [-2.577, 9.89, -14.584], [-7.425, 6.929, -14.604], [-9.899, 5.422, -14.586], [-0.498, 9.163, -14.48], [0.876, 6.52, -14.509], [2.906, 5.758, -14.42], [-1.944, 2.774, -14.42], [-5.398, 6.135, -14.374], [0.47, 4.253, -14.379], [-7.875, 4.656, -14.362], [-2.967, 7.633, -14.388], [-6.384, 11.025, -14.33], [-1.579, 5.003, -14.461], [-6.659, 8.561, -13.28], [-9.118, 7.027, -13.295], [1.675, 8.178, -13.262], [-5.659, 3.559, -13.233], [0.205, 1.682, -13.207], [-4.181, 9.902, -13.109], [-3.302, 5.031, -13.172], [-0.805, 6.631, -13.179], [-1.94, 8.836, -12.46], [-7.978, 11.064, -12.389], [-3.409, 2.661, -12.403], [-4.598, 7.452, -12.355], [-7.605, 4.332, -11.985], [0.7, 3.914, -11.981], [-8.007, 7.841, -11.334], [0.268, 7.812, -11.33], [-3.869, 5.848, -10.675], [0.074, 1.858, -10.613], [-4.001, 9.912, -10.538], [-0.052, 5.636, -10.414], [-7.86, 9.931, -10.269], [-7.846, 5.813, -10.153], [-3.896, 1.972, -10.142], [-2.033, 5.863, -9.09], [-2.07, 9.876, -9.034], [-5.734, 5.833, -9.075], [1.899, 5.9, -8.974], [-1.814, 1.967, -9.019], [-5.863, 9.806, -8.997], [-9.886, 5.84, -8.98], [-1.969, 7.848, -7.689], [-5.84, 7.799, -7.663], [1.952, 3.913, -7.614], [1.958, 7.865, -7.6], [-5.879, 3.944, -7.6], [-1.952, 3.94, -7.634], [-9.818, 3.902, -7.58], [-0.012, -0.016, -6.214], [-0.003, 3.932, -6.233], [-7.842, 3.936, -6.226], [-7.817, 7.831, -6.261], [-0.021, 7.86, -6.25], [-3.909, 3.902, -6.235], [-3.905, 7.838, -6.252], [0.0, 1.96, -4.852], [0.0, 5.881, -4.852], [-7.841, 5.881, -4.852], [-7.841, 9.802, -4.852], [-3.921, 1.96, -4.852], [-3.921, 5.881, -4.852], [-3.921, 9.802, -4.852], [-5.881, 9.802, -3.465], [-9.802, 5.881, -3.465], [-5.881, 1.96, -3.465], [-5.881, 5.881, -3.465], [1.96, 5.881, -3.465], [-1.96, 1.96, -3.465], [-1.96, 5.881, -3.465], [-9.802, 3.921, -2.079], [1.96, 3.921, -2.079], [-5.881, 3.921, -2.079], [-5.881, 7.841, -2.079], [1.96, 7.841, -2.079], [-1.96, 3.921, -2.079], [-1.96, 7.841, -2.079], [-3.921, 7.841, -0.693], [-7.841, 3.921, -0.693], [0.0, 7.841, -0.693], [-3.921, 3.921, -0.693], [-7.841, 7.841, -0.693], [0.0, 0.0, -0.693], [0.0, 3.921, -0.693], [-3.921, 9.802, 0.693], [-7.841, 5.881, 0.693], [-3.921, 1.96, 0.693], [-3.921, 5.881, 0.693], [-7.841, 9.802, 0.693], [0.0, 1.96, 0.693], [0.0, 5.881, 0.693], [-1.96, 5.881, 2.079], [-5.881, 1.96, 2.079], [1.96, 5.881, 2.079], [-1.96, 1.96, 2.079], [-5.881, 5.881, 2.079], [-5.881, 9.802, 2.079], [-9.802, 5.881, 2.079], [-1.96, 7.841, 3.465], [-5.881, 3.921, 3.465], [1.96, 7.841, 3.465], [-1.96, 3.921, 3.465], [-5.881, 7.841, 3.465], [-9.802, 3.921, 3.465], [1.96, 3.921, 3.465], [0.0, 3.921, 4.852], [0.0, 7.841, 4.852], [-7.841, 7.841, 4.852], [0.0, 0.0, 4.852], [-3.921, 3.921, 4.852], [-3.921, 7.841, 4.852], [-7.841, 3.921, 4.852], [-0.028, 5.894, 6.243], [-3.912, 1.954, 6.236], [-7.832, 9.79, 6.224], [-0.004, 1.955, 6.236], [-3.9, 5.888, 6.252], [-3.9, 9.797, 6.246], [-7.839, 5.889, 6.236], [1.956, 5.927, 7.578], [-5.872, 9.721, 7.609], [-5.869, 5.912, 7.615], [-9.804, 5.869, 7.609], [-5.85, 2.009, 7.644], [-1.961, 1.898, 7.631], [-1.962, 5.885, 7.694], [-9.809, 3.843, 8.92], [1.923, 3.978, 8.914], [-1.982, 3.83, 9.023], [-1.932, 7.918, 9.052], [-5.868, 4.002, 9.026], [-5.845, 7.806, 9.101], [2.043, 7.803, 9.087], [-7.878, 3.946, 10.304], [-7.922, 7.885, 10.347], [0.056, 7.731, 10.426], [-3.914, 4.132, 10.413], [0.003, 3.785, 10.342], [-7.718, 11.699, 10.468], [-3.852, 7.966, 10.528], [-8.668, 5.916, 11.394], [-0.528, 5.735, 11.633], [-3.033, 6.049, 11.739], [0.593, 1.905, 11.781], [-7.667, 9.707, 11.857], [-3.94, 9.963, 11.887], [0.042, 8.734, 12.583], [-3.974, 3.878, 12.746], [-5.787, 2.271, 13.127], [-7.975, 5.35, 13.602], [2.589, 6.198, 13.681], [-5.65, 6.919, 13.659], [0.295, 4.696, 13.738], [-2.159, 2.896, 13.741], [-10.527, 3.847, 13.83], [-3.046, 8.099, 13.838], [0.082, 2.186, 14.365], [-6.854, 9.086, 14.363], [-4.419, 10.714, 14.376], [-3.474, 5.738, 14.447], [-0.916, 7.034, 14.555], [-5.814, 4.316, 14.502], [1.556, 8.382, 14.552], [-9.281, 7.596, 14.547], [-2.184, 9.597, 15.611], [-1.232, 4.542, 15.692], [-4.654, 8.113, 15.688], [-9.515, 5.081, 15.778], [-7.1, 6.601, 15.725], [-8.062, 11.368, 15.799], [-3.608, 3.065, 15.756], [1.231, 5.962, 15.794], [-0.198, 8.67, 15.856], [-5.988, 10.583, 15.823], [-8.456, 9.129, 15.864], [-1.582, 2.209, 15.855], [-2.608, 7.244, 15.922], [0.79, 3.696, 15.895], [-5.026, 5.845, 15.94], [-7.489, 4.303, 15.922], [-4.25, 10.431, 17.159], [0.13, 2.013, 17.186], [-0.843, 6.888, 17.196], [-5.708, 4.018, 17.175], [-3.263, 5.448, 17.191], [-6.733, 8.953, 17.17], [1.569, 8.399, 17.202], [-9.191, 7.448, 17.19], [2.723, 6.239, 18.077], [-4.64, 1.837, 18.017], [-3.152, 8.258, 17.993], [-10.492, 3.794, 18.068], [-2.177, 3.301, 18.037], [-8.028, 5.297, 18.059], [0.257, 4.751, 18.063], [-5.594, 6.784, 18.018], [-7.646, 7.634, 19.527], [0.667, 7.109, 19.554], [-1.772, 5.629, 19.562], [-5.189, 9.106, 19.51], [-0.8, 0.731, 19.548], [-6.665, 2.725, 19.516], [-10.1, 6.144, 19.542], [-4.206, 4.178, 19.535], [-2.84, 1.502, 19.297], [-6.227, 4.961, 19.291], [-8.689, 3.496, 19.32], [-0.381, 2.952, 19.329], [-3.79, 6.43, 19.251], [2.064, 4.45, 19.324], [-1.368, 7.866, 19.267], [-7.235, 9.853, 19.34], [2.846, 5.992, 20.767], [-4.501, 1.568, 20.723], [-3.023, 7.952, 20.701], [-10.369, 3.557, 20.757], [-2.053, 3.019, 20.752], [-7.908, 5.039, 20.737], [0.402, 4.507, 20.759], [-5.45, 6.5, 20.712], [1.67, 8.238, 21.868], [-5.663, 3.858, 21.852], [-4.188, 10.232, 21.835], [0.206, 1.871, 21.855], [-3.213, 5.326, 21.863], [-9.099, 7.273, 21.849], [-0.78, 6.775, 21.87], [-6.647, 8.753, 21.834], [-8.32, 8.815, 23.27], [0.008, 8.313, 23.297], [-2.439, 6.841, 23.31], [-5.866, 10.297, 23.244], [-1.471, 1.935, 23.276], [-7.313, 3.923, 23.267], [0.987, 3.4, 23.287], [-4.876, 5.396, 23.278], [-3.499, 2.717, 23.048], [-6.909, 6.167, 23.032], [-9.363, 4.675, 23.055], [-1.057, 4.172, 23.061], [-4.466, 7.639, 23.021], [1.393, 5.638, 23.063], [-2.021, 9.092, 23.039], [-7.907, 11.041, 23.064], [1.798, 7.947, 24.572], [-5.518, 3.566, 24.576], [-4.07, 9.978, 24.543], [0.336, 1.596, 24.554], [-3.094, 5.023, 24.581], [-8.949, 7.016, 24.532], [-0.653, 6.486, 24.584], [-6.516, 8.504, 24.532]]}}, {"contact_face": "(001)", "contact_strains_percent": [0.8, -6.2], "area_angstrom2": 76.9, "formula": "B30Ge40Re90Si45", "electron_barrier_eV": 0.66, "hole_barrier_eV": 0.37, "interface_energy_J_per_m2": 1.09, "k_mesh": [4, 4, 1], "largest_force_eV_per_angstrom": 0.061, "relaxation_settled": true, "thickest_mixed_layer_angstrom": 0.0, "contact_atoms": 120, "contact_atoms_over_3.6_angstrom_from_the_semiconductors": 84, "structure_from_the_learned_potential": {"lattice_angstrom": [[3.921, 7.841, 0.0], [-7.841, 3.921, 0.0], [5.094, 0.796, 41.514]], "species": ["Re", "Re", "Re", "Re", "Re", "Re", "Re", "Re", "Re", "Re", "Re", "B", "Re", "B", "B", "B", "B", "B", "Re", "Re", "Re", "Re", "Re", "Re", "Si", "Si", "Si", "Si", "Ge", "Ge", "Si", "Ge", "Ge", "Si", "Si", "Si", "Si", "Ge", "Ge", "Ge", "Ge", "Ge", "Si", "Si", "Si", "Si", "Si", "Ge", "Ge", "Ge", "Ge", "Ge", "Si", "Si", "Si", "Si", "Si", "Ge", "Ge", "Ge", "Ge", "Ge", "Si", "Si", "Si", "Si", "Si", "Ge", "Ge", "Ge", "Ge", "Ge", "Si", "Si", "Si", "Si", "Si", "Ge", "Ge", "Ge", "Ge", "Ge", "Si", "Si", "Si", "Si", "Si", "Ge", "Ge", "Ge", "Ge", "Ge", "Si", "Si", "Si", "Si", "Si", "Ge", "Ge", "Ge", "Ge", "Ge", "Si", "Ge", "Si", "Si", "Si", "Si", "Si", "Re", "Re", "Re", "Re", "Re", "Re", "B", "B", "B", "B", "B", "B", "Re", "Re", "Re", "Re", "Re", "Re", "Re", "Re", "Re", "Re", "Re", "Re", "Re", "Re", "Re", "Re", "Re", "Re", "B", "B", "B", "B", "B", "B", "Re", "Re", "Re", "Re", "Re", "Re", "Re", "Re", "Re", "Re", "Re", "Re", "Re", "Re", "Re", "Re", "Re", "Re", "B", "B", "B", "B", "B", "B", "Re", "Re", "Re", "Re", "Re", "Re", "Re", "Re", "Re", "Re", "Re", "Re", "Re", "Re", "Re", "Re", "Re", "Re", "B", "B", "B", "B", "B", "B", "Re", "Re", "Re", "Re", "Re", "Re", "Re", "Re", "Re", "Re", "Re", "Re"], "cartesian_positions_angstrom": [[-0.004, 7.958, -14.751], [-3.281, 11.226, -14.712], [-2.618, 2.759, -14.716], [-1.318, 5.344, -14.724], [-5.883, 6.027, -14.697], [-4.576, 8.603, -14.7], [-2.347, 7.487, -13.423], [-1.048, 10.121, -13.387], [2.202, 6.823, -13.378], [-0.422, 1.664, -13.366], [0.898, 4.248, -13.362], [-5.799, 4.351, -13.315], [-3.635, 4.883, -13.334], [0.042, 6.279, -13.304], [1.347, 8.942, -13.301], [-4.465, 6.903, -13.231], [-3.171, 9.548, -13.231], [-1.308, 3.74, -13.231], [-3.337, 11.324, -11.909], [-0.063, 7.985, -11.924], [-4.596, 8.583, -11.874], [-5.974, 6.03, -11.835], [-1.366, 5.431, -11.786], [-2.642, 2.715, -11.766], [-4.819, 3.848, -11.348], [2.335, 8.322, -11.344], [-0.249, 3.283, -11.267], [-2.334, 7.682, -11.033], [1.003, 5.822, -10.896], [-0.148, 9.446, -9.939], [-4.709, 6.802, -9.9], [-3.707, 9.911, -9.885], [-7.068, 5.057, -9.705], [-2.439, 5.801, -9.439], [-1.671, 2.071, -9.208], [2.058, 5.999, -8.756], [-1.899, 9.713, -8.443], [-5.768, 7.78, -7.746], [-1.965, 3.99, -7.775], [1.9, 8.031, -7.59], [-5.938, 4.049, -7.575], [-1.968, 7.53, -7.59], [-0.033, 7.823, -6.215], [-3.888, 3.953, -6.282], [-3.92, 7.811, -6.228], [-0.044, 0.026, -6.205], [0.026, 3.916, -6.35], [-3.921, 1.96, -4.852], [-3.921, 5.881, -4.852], [-3.921, 9.802, -4.852], [0.0, 1.96, -4.852], [0.0, 5.881, -4.852], [1.96, 5.881, -3.465], [-1.96, 1.96, -3.465], [-1.96, 5.881, -3.465], [-1.96, 9.802, -3.465], [-5.881, 5.881, -3.465], [1.96, 7.841, -2.079], [-1.96, 3.921, -2.079], [-1.96, 7.841, -2.079], [-5.881, 3.921, -2.079], [1.96, 3.921, -2.079], [-3.921, 7.841, -0.693], [0.0, 0.0, -0.693], [0.0, 3.921, -0.693], [0.0, 7.841, -0.693], [-3.921, 3.921, -0.693], [-3.921, 9.802, 0.693], [0.0, 1.96, 0.693], [0.0, 5.881, 0.693], [-3.921, 1.96, 0.693], [-3.921, 5.881, 0.693], [-1.96, 5.881, 2.079], [-1.96, 9.802, 2.079], [-5.881, 5.881, 2.079], [1.96, 5.881, 2.079], [-1.96, 1.96, 2.079], [-1.96, 7.841, 3.465], [-5.881, 3.921, 3.465], [1.96, 3.921, 3.465], [1.96, 7.841, 3.465], [-1.96, 3.921, 3.465], [0.0, 3.921, 4.852], [0.0, 7.841, 4.852], [-3.921, 3.921, 4.852], [-3.921, 7.841, 4.852], [0.0, 0.0, 4.852], [0.059, 5.894, 6.215], [-3.984, 2.021, 6.272], [-3.899, 5.883, 6.282], [-3.858, 9.733, 6.266], [-0.084, 1.946, 6.216], [-5.972, 5.91, 7.558], [2.019, 5.632, 7.612], [-1.853, 5.892, 7.622], [-2.038, 2.158, 7.654], [-1.964, 9.806, 7.828], [-6.525, 4.122, 9.004], [-1.312, 7.708, 9.054], [-1.452, 4.033, 9.07], [1.512, 3.795, 9.082], [2.954, 7.041, 9.262], [0.98, 8.659, 9.356], [-1.663, 10.444, 10.902], [-3.069, 7.946, 11.019], [-4.303, 5.323, 11.038], [0.227, 4.734, 11.099], [-1.047, 2.023, 11.086], [1.524, 7.216, 11.247], [-5.449, 7.498, 11.579], [-2.161, 4.222, 11.6], [-6.739, 4.847, 11.62], [-0.89, 6.878, 11.68], [0.478, 9.445, 11.681], [-4.119, 10.094, 11.689], [-5.381, 5.826, 13.001], [-0.811, 5.16, 13.058], [-2.073, 2.571, 13.058], [-2.713, 11.045, 13.066], [-4.053, 8.406, 13.066], [0.523, 7.78, 13.121], [0.111, 3.088, 13.16], [-3.175, 6.346, 13.173], [-4.455, 3.75, 13.184], [2.729, 8.323, 13.204], [-1.861, 8.955, 13.219], [1.396, 5.679, 13.241], [-6.671, 4.858, 14.52], [-5.376, 7.44, 14.522], [-4.062, 10.069, 14.536], [-0.809, 6.792, 14.55], [-2.106, 4.195, 14.54], [0.515, 9.435, 14.56], [-2.93, 7.867, 15.549], [-1.618, 10.487, 15.546], [1.649, 7.213, 15.549], [-4.228, 5.247, 15.55], [-0.954, 1.99, 15.549], [0.346, 4.587, 15.555], [0.216, 6.292, 16.938], [1.527, 8.912, 16.938], [-3.044, 9.56, 16.944], [-1.093, 3.681, 16.95], [-5.655, 4.331, 16.953], [-4.352, 6.942, 16.95], [-5.156, 8.981, 16.895], [-3.847, 11.599, 16.892], [-0.585, 8.332, 16.901], [-6.462, 6.365, 16.899], [-3.2, 3.106, 16.908], [-1.895, 5.717, 16.905], [-2.877, 7.843, 18.324], [-1.571, 10.454, 18.325], [1.694, 7.191, 18.311], [-4.184, 5.228, 18.33], [-0.92, 1.96, 18.317], [0.388, 4.576, 18.318], [-0.751, 6.78, 19.274], [0.555, 9.393, 19.276], [-4.023, 10.049, 19.266], [-2.058, 4.165, 19.278], [-6.636, 4.82, 19.269], [-5.329, 7.435, 19.268], [-3.871, 8.341, 20.656], [-2.566, 10.954, 20.659], [0.702, 7.687, 20.67], [-5.179, 5.726, 20.656], [-1.912, 2.46, 20.671], [-0.605, 5.073, 20.667], [1.517, 5.647, 20.662], [2.824, 8.26, 20.662], [-1.75, 8.914, 20.669], [0.21, 3.033, 20.663], [-4.364, 3.686, 20.671], [-3.057, 6.3, 20.67], [-0.752, 6.778, 22.064], [0.555, 9.394, 22.066], [-4.014, 10.044, 22.057], [-2.058, 4.168, 22.068], [-6.627, 4.819, 22.06], [-5.319, 7.43, 22.055], [-2.874, 7.84, 23.017], [-1.568, 10.457, 23.021], [1.703, 7.185, 23.002], [-4.182, 5.226, 23.025], [-0.911, 1.959, 23.006], [0.398, 4.57, 23.009], [0.225, 6.287, 24.367], [1.539, 8.898, 24.383], [-3.048, 9.559, 24.386], [-1.08, 3.681, 24.373], [-5.662, 4.332, 24.4], [-4.345, 6.945, 24.392], [-5.158, 8.979, 24.427], [-3.854, 11.595, 24.425], [-0.577, 8.329, 24.435], [-6.458, 6.377, 24.428], [-3.194, 3.099, 24.441], [-1.883, 5.716, 24.438], [-2.909, 7.864, 25.787], [-1.61, 10.466, 25.786], [1.639, 7.198, 25.778], [-4.223, 5.252, 25.795], [-0.966, 1.998, 25.776], [0.34, 4.601, 25.799]]}, "structure_relaxed_in_r2scan": {"lattice_angstrom": [[3.921, 7.841, 0.0], [-7.841, 3.921, 0.0], [5.072, 0.883, 41.551]], "species": ["Re", "Re", "Re", "Re", "Re", "Re", "Re", "Re", "Re", "Re", "Re", "B", "Re", "B", "B", "B", "B", "B", "Re", "Re", "Re", "Re", "Re", "Re", "Si", "Si", "Si", "Si", "Ge", "Ge", "Si", "Ge", "Ge", "Si", "Si", "Si", "Si", "Ge", "Ge", "Ge", "Ge", "Ge", "Si", "Si", "Si", "Si", "Si", "Ge", "Ge", "Ge", "Ge", "Ge", "Si", "Si", "Si", "Si", "Si", "Ge", "Ge", "Ge", "Ge", "Ge", "Si", "Si", "Si", "Si", "Si", "Ge", "Ge", "Ge", "Ge", "Ge", "Si", "Si", "Si", "Si", "Si", "Ge", "Ge", "Ge", "Ge", "Ge", "Si", "Si", "Si", "Si", "Si", "Ge", "Ge", "Ge", "Ge", "Ge", "Si", "Si", "Si", "Si", "Si", "Ge", "Ge", "Ge", "Ge", "Ge", "Si", "Ge", "Si", "Si", "Si", "Si", "Si", "Re", "Re", "Re", "Re", "Re", "Re", "B", "B", "B", "B", "B", "B", "Re", "Re", "Re", "Re", "Re", "Re", "Re", "Re", "Re", "Re", "Re", "Re", "Re", "Re", "Re", "Re", "Re", "Re", "B", "B", "B", "B", "B", "B", "Re", "Re", "Re", "Re", "Re", "Re", "Re", "Re", "Re", "Re", "Re", "Re", "Re", "Re", "Re", "Re", "Re", "Re", "B", "B", "B", "B", "B", "B", "Re", "Re", "Re", "Re", "Re", "Re", "Re", "Re", "Re", "Re", "Re", "Re", "Re", "Re", "Re", "Re", "Re", "Re", "B", "B", "B", "B", "B", "B", "Re", "Re", "Re", "Re", "Re", "Re", "Re", "Re", "Re", "Re", "Re", "Re"], "cartesian_positions_angstrom": [[0.043, 7.867, -14.749], [-3.244, 11.129, -14.706], [-2.574, 2.65, -14.699], [-1.289, 5.244, -14.706], [-5.844, 5.93, -14.694], [-4.538, 8.506, -14.691], [-2.324, 7.412, -13.431], [-1.044, 10.033, -13.425], [2.225, 6.736, -13.412], [-0.401, 1.566, -13.388], [0.933, 4.166, -13.392], [-5.808, 4.269, -13.282], [-3.638, 4.793, -13.372], [0.061, 6.194, -13.297], [1.361, 8.857, -13.278], [-4.463, 6.83, -13.222], [-3.186, 9.485, -13.208], [-1.312, 3.652, -13.216], [-3.347, 11.248, -11.91], [-0.048, 7.889, -11.933], [-4.577, 8.5, -11.854], [-5.968, 5.961, -11.857], [-1.314, 5.333, -11.809], [-2.611, 2.594, -11.739], [-4.811, 3.749, -11.36], [2.324, 8.202, -11.345], [-0.226, 3.212, -11.311], [-2.333, 7.606, -11.034], [1.039, 5.738, -10.858], [-0.188, 9.396, -9.947], [-4.733, 6.741, -9.847], [-3.751, 9.867, -9.851], [-7.065, 5.009, -9.698], [-2.479, 5.808, -9.38], [-1.653, 2.011, -9.243], [2.041, 5.985, -8.697], [-1.925, 9.7, -8.45], [-5.779, 7.744, -7.724], [-1.946, 3.939, -7.783], [1.886, 8.024, -7.564], [-5.914, 4.038, -7.578], [-1.974, 7.531, -7.568], [-0.044, 7.829, -6.198], [-3.87, 3.949, -6.278], [-3.926, 7.811, -6.215], [-0.032, 0.03, -6.21], [0.03, 3.919, -6.336], [-3.921, 1.96, -4.852], [-3.921, 5.881, -4.852], [-3.921, 9.802, -4.852], [0.0, 1.96, -4.852], [0.0, 5.881, -4.852], [1.96, 5.881, -3.465], [-1.96, 1.96, -3.465], [-1.96, 5.881, -3.465], [-1.96, 9.802, -3.465], [-5.881, 5.881, -3.465], [1.96, 7.841, -2.079], [-1.96, 3.921, -2.079], [-1.96, 7.841, -2.079], [-5.881, 3.921, -2.079], [1.96, 3.921, -2.079], [-3.921, 7.841, -0.693], [0.0, 0.0, -0.693], [0.0, 3.921, -0.693], [0.0, 7.841, -0.693], [-3.921, 3.921, -0.693], [-3.921, 9.802, 0.693], [0.0, 1.96, 0.693], [0.0, 5.881, 0.693], [-3.921, 1.96, 0.693], [-3.921, 5.881, 0.693], [-1.96, 5.881, 2.079], [-1.96, 9.802, 2.079], [-5.881, 5.881, 2.079], [1.96, 5.881, 2.079], [-1.96, 1.96, 2.079], [-1.96, 7.841, 3.465], [-5.881, 3.921, 3.465], [1.96, 3.921, 3.465], [1.96, 7.841, 3.465], [-1.96, 3.921, 3.465], [0.0, 3.921, 4.852], [0.0, 7.841, 4.852], [-3.921, 3.921, 4.852], [-3.921, 7.841, 4.852], [0.0, 0.0, 4.852], [0.047, 5.899, 6.206], [-3.98, 2.031, 6.271], [-3.899, 5.885, 6.288], [-3.87, 9.729, 6.252], [-0.072, 1.946, 6.204], [-5.977, 5.894, 7.565], [1.996, 5.611, 7.588], [-1.848, 5.911, 7.626], [-2.006, 2.171, 7.636], [-1.976, 9.812, 7.793], [-6.575, 4.092, 8.973], [-1.291, 7.758, 9.026], [-1.384, 4.045, 9.035], [1.447, 3.785, 9.053], [2.922, 7.008, 9.238], [0.995, 8.655, 9.294], [-1.695, 10.432, 10.9], [-3.082, 7.937, 11.065], [-4.315, 5.349, 11.062], [0.222, 4.754, 11.115], [-1.065, 2.041, 11.111], [1.492, 7.202, 11.218], [-5.465, 7.499, 11.557], [-2.171, 4.235, 11.573], [-6.762, 4.855, 11.584], [-0.892, 6.875, 11.663], [0.458, 9.438, 11.639], [-4.144, 10.096, 11.665], [-5.417, 5.83, 12.972], [-0.845, 5.171, 13.039], [-2.118, 2.578, 13.017], [-2.768, 11.062, 13.026], [-4.108, 8.43, 13.046], [0.476, 7.797, 13.09], [0.078, 3.09, 13.178], [-3.223, 6.364, 13.195], [-4.497, 3.753, 13.188], [2.688, 8.322, 13.208], [-1.91, 8.982, 13.229], [1.369, 5.694, 13.246], [-6.684, 4.849, 14.482], [-5.402, 7.433, 14.504], [-4.075, 10.084, 14.515], [-0.829, 6.799, 14.505], [-2.126, 4.181, 14.495], [0.505, 9.437, 14.512], [-2.957, 7.877, 15.508], [-1.639, 10.494, 15.514], [1.618, 7.219, 15.517], [-4.259, 5.254, 15.516], [-0.985, 1.999, 15.522], [0.303, 4.602, 15.522], [0.227, 6.279, 16.958], [1.543, 8.897, 16.954], [-3.03, 9.548, 16.953], [-1.081, 3.67, 16.963], [-5.648, 4.323, 16.957], [-4.332, 6.929, 16.963], [-5.146, 8.965, 16.851], [-3.838, 11.584, 16.851], [-0.574, 8.32, 16.859], [-6.448, 6.36, 16.855], [-3.189, 3.092, 16.862], [-1.887, 5.707, 16.86], [-2.843, 7.829, 18.294], [-1.541, 10.438, 18.294], [1.722, 7.168, 18.284], [-4.16, 5.202, 18.302], [-0.889, 1.942, 18.29], [0.417, 4.556, 18.294], [-0.753, 6.777, 19.284], [0.553, 9.391, 19.291], [-4.027, 10.042, 19.279], [-2.062, 4.153, 19.29], [-6.639, 4.817, 19.284], [-5.327, 7.428, 19.28], [-3.898, 8.348, 20.67], [-2.596, 10.962, 20.665], [0.677, 7.693, 20.674], [-5.206, 5.732, 20.669], [-1.934, 2.465, 20.678], [-0.63, 5.077, 20.67], [1.502, 5.647, 20.676], [2.808, 8.258, 20.682], [-1.768, 8.918, 20.682], [0.198, 3.034, 20.682], [-4.384, 3.685, 20.685], [-3.075, 6.302, 20.68], [-0.753, 6.77, 22.06], [0.557, 9.387, 22.07], [-4.017, 10.036, 22.063], [-2.059, 4.161, 22.068], [-6.625, 4.813, 22.066], [-5.32, 7.427, 22.058], [-2.845, 7.818, 23.059], [-1.546, 10.438, 23.055], [1.722, 7.165, 23.047], [-4.15, 5.214, 23.062], [-0.885, 1.947, 23.049], [0.422, 4.554, 23.054], [0.249, 6.273, 24.398], [1.572, 8.879, 24.416], [-3.029, 9.545, 24.402], [-1.052, 3.662, 24.408], [-5.638, 4.318, 24.414], [-4.329, 6.932, 24.401], [-5.133, 8.96, 24.473], [-3.828, 11.578, 24.477], [-0.541, 8.309, 24.477], [-6.438, 6.354, 24.473], [-3.16, 3.07, 24.48], [-1.85, 5.694, 24.482], [-2.914, 7.858, 25.812], [-1.611, 10.461, 25.821], [1.639, 7.184, 25.828], [-4.212, 5.252, 25.816], [-0.955, 1.993, 25.838], [0.344, 4.602, 25.841]]}}, {"contact_face": "(021)", "contact_strains_percent": [-3.8, -4.3], "area_angstrom2": 92.2, "formula": "B32Ge45Re96Si52", "electron_barrier_eV": 0.7, "hole_barrier_eV": 0.33, "interface_energy_J_per_m2": 1.34, "rough_electron_barriers_at_the_semiconductors_upper_and_lower_faces_from_the_field_in_its_middle_eV": [0.6, 0.8], "k_mesh": [6, 2, 1], "largest_force_eV_per_angstrom": 0.073, "relaxation_settled": true, "thickest_mixed_layer_angstrom": 0.0, "contact_atoms": 128, "contact_atoms_over_3.6_angstrom_from_the_semiconductors": 90, "structure_from_the_learned_potential": {"lattice_angstrom": [[3.921, 3.921, 0.0], [-11.762, 11.762, 0.0], [-0.809, -2.363, 38.698]], "species": ["Re", "Re", "Re", "Re", "Re", "Re", "Re", "Re", "B", "B", "B", "B", "Re", "Re", "Re", "Re", "Re", "Re", "Re", "Re", "B", "B", "B", "B", "Re", "Re", "Re", "Re", "Re", "Re", "Re", "Re", "Si", "Si", "Si", "Si", "Si", "Ge", "Si", "Si", "Si", "Ge", "Ge", "Ge", "Ge", "Ge", "Ge", "Ge", "Ge", "Si", "Si", "Si", "Si", "Si", "Si", "Ge", "Ge", "Ge", "Ge", "Ge", "Ge", "Si", "Si", "Si", "Si", "Si", "Si", "Ge", "Ge", "Ge", "Ge", "Ge", "Ge", "Si", "Si", "Si", "Si", "Si", "Si", "Ge", "Ge", "Ge", "Ge", "Ge", "Ge", "Si", "Si", "Si", "Si", "Si", "Si", "Ge", "Ge", "Ge", "Ge", "Ge", "Ge", "Si", "Si", "Si", "Si", "Si", "Si", "Ge", "Ge", "Ge", "Ge", "Ge", "Ge", "Si", "Si", "Si", "Si", "Si", "Si", "Ge", "Ge", "Ge", "Ge", "Ge", "Ge", "Si", "Si", "Si", "Si", "Si", "Si", "Si", "Si", "Re", "Re", "Re", "Re", "B", "B", "B", "Re", "Re", "B", "Re", "Re", "Re", "Re", "Re", "Re", "Re", "Re", "Re", "Re", "B", "B", "B", "B", "Re", "Re", "Re", "Re", "Re", "Re", "Re", "Re", "Re", "Re", "Re", "Re", "Re", "Re", "Re", "Re", "B", "B", "B", "B", "Re", "Re", "Re", "Re", "Re", "Re", "Re", "Re", "B", "B", "B", "B", "Re", "Re", "Re", "Re", "Re", "Re", "Re", "Re", "Re", "Re", "Re", "Re", "Re", "Re", "Re", "Re", "B", "B", "B", "B", "Re", "Re", "Re", "Re", "Re", "Re", "Re", "Re", "B", "B", "B", "B", "Re", "Re", "Re", "Re", "Re", "Re", "Re", "Re"], "cartesian_positions_angstrom": [[-0.934, 2.348, -13.944], [1.018, 4.306, -13.928], [-3.88, 11.156, -13.902], [-5.837, 9.199, -13.896], [-8.953, 12.299, -13.873], [-6.976, 14.278, -13.856], [-2.083, 7.407, -13.864], [-4.051, 5.449, -13.846], [1.23, 2.116, -13.759], [3.209, 4.102, -13.752], [-3.655, 8.976, -13.729], [-5.626, 7.015, -13.72], [0.44, 6.881, -13.228], [-6.438, 11.763, -13.209], [-1.55, 4.892, -13.215], [-8.417, 9.804, -13.167], [2.672, 2.658, -12.119], [-4.204, 7.558, -12.071], [0.707, 0.718, -12.058], [-2.264, 9.527, -12.048], [-0.109, 5.441, -11.693], [-7.026, 10.369, -11.562], [-2.09, 3.503, -11.559], [-5.06, 12.336, -11.555], [2.008, 5.293, -11.526], [-6.84, 8.226, -11.505], [-4.902, 10.199, -11.483], [0.041, 3.325, -11.471], [-8.53, 11.946, -11.31], [-1.654, 6.984, -11.299], [-3.607, 5.003, -11.235], [-6.608, 13.851, -11.24], [-6.378, 11.696, -9.961], [0.563, 6.647, -9.974], [-1.356, 4.797, -9.96], [1.968, 3.43, -9.894], [-5.109, 8.437, -9.751], [-8.302, 9.729, -9.719], [-10.335, 11.746, -9.66], [-1.513, 8.857, -9.599], [-3.42, 6.8, -9.561], [-3.23, 10.482, -9.577], [-0.355, 1.69, -9.499], [-1.917, 3.62, -7.859], [-2.021, 7.602, -7.586], [-5.927, 11.204, -7.584], [1.986, 3.133, -7.522], [-9.807, 12.35, -7.419], [-5.87, 8.637, -7.474], [-7.861, 7.868, -6.31], [-7.827, 11.757, -6.235], [0.058, 7.793, -6.338], [-3.938, 7.908, -6.212], [-0.035, -0.015, -6.231], [-0.016, 3.848, -6.332], [-7.841, 9.802, -4.852], [-7.841, 13.722, -4.852], [-3.921, 5.881, -4.852], [-3.921, 9.802, -4.852], [0.0, 1.96, -4.852], [0.0, 5.881, -4.852], [-5.881, 5.881, -3.465], [-5.881, 9.802, -3.465], [1.96, 5.881, -3.465], [-1.96, 5.881, -3.465], [-9.802, 9.802, -3.465], [1.96, 1.96, -3.465], [-5.881, 7.841, -2.079], [-5.881, 11.762, -2.079], [-1.96, 3.921, -2.079], [-1.96, 7.841, -2.079], [-9.802, 11.762, -2.079], [1.96, 3.921, -2.079], [0.0, 7.841, -0.693], [-3.921, 7.841, -0.693], [0.0, 0.0, -0.693], [0.0, 3.921, -0.693], [-3.921, 11.762, -0.693], [-7.841, 11.762, -0.693], [-3.921, 5.881, 0.693], [-3.921, 9.802, 0.693], [0.0, 1.96, 0.693], [0.0, 5.881, 0.693], [-7.841, 9.802, 0.693], [-7.841, 13.722, 0.693], [1.96, 5.881, 2.079], [-1.96, 5.881, 2.079], [-9.802, 9.802, 2.079], [1.96, 1.96, 2.079], [-5.881, 5.881, 2.079], [-5.881, 9.802, 2.079], [-1.96, 3.921, 3.465], [-1.96, 7.841, 3.465], [-9.802, 11.762, 3.465], [1.96, 3.921, 3.465], [-5.881, 7.841, 3.465], [-5.881, 11.762, 3.465], [0.0, 0.0, 4.852], [0.0, 3.921, 4.852], [-3.921, 11.762, 4.852], [-7.841, 11.762, 4.852], [0.0, 7.841, 4.852], [-3.921, 7.841, 4.852], [0.008, 1.986, 6.24], [0.001, 5.889, 6.221], [-7.835, 9.792, 6.327], [-7.823, 13.685, 6.249], [-3.851, 5.88, 6.21], [-4.009, 9.803, 6.241], [-1.961, 9.756, 7.441], [-1.974, 2.194, 7.597], [1.964, 1.982, 7.64], [-1.907, 5.861, 7.666], [-5.918, 13.517, 7.716], [-5.877, 9.882, 7.818], [1.948, 4.127, 8.818], [-5.79, 7.704, 8.852], [-10.008, 11.641, 8.849], [-1.783, 7.895, 8.874], [-2.023, 4.011, 9.203], [-5.843, 11.754, 9.614], [-3.764, 7.586, 10.11], [3.777, 3.981, 10.372], [0.054, 4.423, 10.451], [1.512, 2.55, 10.742], [-7.152, 7.41, 10.828], [-0.327, 8.12, 10.795], [-8.914, 11.12, 10.874], [-4.987, 9.443, 10.957], [-1.982, 4.037, 11.954], [-6.765, 10.909, 12.026], [-8.75, 8.926, 12.039], [0.076, 6.061, 12.177], [-3.455, 5.613, 12.199], [-10.306, 10.417, 12.274], [-8.296, 12.47, 12.315], [-10.474, 12.581, 12.364], [-5.601, 5.787, 12.35], [-1.549, 7.569, 12.366], [-8.55, 14.633, 12.456], [-3.721, 7.781, 12.477], [0.57, 3.498, 12.847], [-1.371, 1.581, 12.898], [-6.263, 8.412, 12.958], [-4.234, 10.368, 13.056], [-2.07, 6.125, 13.893], [-6.928, 13.0, 13.915], [-8.89, 11.04, 13.976], [-4.007, 4.227, 13.99], [2.055, 4.0, 14.488], [0.073, 2.058, 14.546], [-4.795, 8.912, 14.634], [-6.753, 6.994, 14.687], [-1.515, 3.643, 14.641], [0.46, 5.604, 14.672], [-8.36, 8.576, 14.701], [-6.401, 10.515, 14.7], [-2.598, 8.72, 14.759], [-4.602, 6.734, 14.778], [-9.514, 13.582, 14.761], [-11.444, 11.643, 14.779], [-4.159, 10.234, 16.392], [-6.108, 8.287, 16.398], [-1.225, 1.402, 16.328], [0.736, 3.367, 16.329], [-7.928, 12.041, 16.397], [-9.89, 10.083, 16.404], [-1.067, 7.126, 16.378], [-3.027, 5.175, 16.402], [-5.75, 11.824, 16.442], [-7.707, 9.867, 16.451], [-2.808, 3.0, 16.412], [-0.86, 4.947, 16.403], [-5.569, 5.754, 17.212], [-3.6, 7.714, 17.21], [-10.473, 12.621, 17.192], [-8.511, 14.577, 17.186], [-6.32, 10.438, 18.15], [-8.279, 8.471, 18.142], [0.532, 5.53, 18.108], [-1.423, 3.569, 18.11], [-2.208, 8.277, 18.88], [-4.167, 6.317, 18.874], [-11.034, 11.223, 18.855], [-9.073, 13.181, 18.856], [-3.956, 4.143, 18.924], [-1.994, 6.102, 18.932], [-8.858, 11.007, 18.924], [-6.896, 12.969, 18.927], [-3.807, 9.879, 18.957], [-5.766, 7.919, 18.959], [-0.875, 1.06, 18.909], [1.087, 3.022, 18.91], [-5.475, 5.666, 20.6], [-3.516, 7.626, 20.6], [-10.38, 12.531, 20.582], [-8.42, 14.491, 20.576], [-5.335, 11.409, 20.586], [-7.296, 9.446, 20.588], [-2.393, 2.582, 20.561], [-0.432, 4.542, 20.565], [-7.08, 7.269, 20.68], [-5.12, 9.23, 20.682], [-0.216, 2.365, 20.64], [1.743, 4.326, 20.645], [-2.965, 5.114, 21.385], [-1.004, 7.074, 21.381], [-7.87, 11.978, 21.378], [-9.828, 10.021, 21.383], [-3.72, 9.789, 22.338], [-5.679, 7.828, 22.34], [-0.777, 0.97, 22.312], [1.18, 2.93, 22.316], [-3.544, 3.724, 23.096], [-1.576, 5.691, 23.092], [-8.436, 10.592, 23.093], [-6.479, 12.544, 23.076], [-1.362, 3.511, 23.084], [0.601, 5.471, 23.074], [-6.26, 10.371, 23.109], [-8.221, 8.409, 23.113], [-5.129, 5.314, 23.171], [-3.165, 7.276, 23.17], [-10.024, 12.18, 23.167], [-8.068, 14.138, 23.148]]}, "structure_relaxed_in_r2scan": {"lattice_angstrom": [[3.921, 3.921, 0.0], [-11.762, 11.762, 0.0], [-0.65, -2.321, 38.707]], "species": ["Re", "Re", "Re", "Re", "Re", "Re", "Re", "Re", "B", "B", "B", "B", "Re", "Re", "Re", "Re", "Re", "Re", "Re", "Re", "B", "B", "B", "B", "Re", "Re", "Re", "Re", "Re", "Re", "Re", "Re", "Si", "Si", "Si", "Si", "Si", "Ge", "Si", "Si", "Si", "Ge", "Ge", "Ge", "Ge", "Ge", "Ge", "Ge", "Ge", "Si", "Si", "Si", "Si", "Si", "Si", "Ge", "Ge", "Ge", "Ge", "Ge", "Ge", "Si", "Si", "Si", "Si", "Si", "Si", "Ge", "Ge", "Ge", "Ge", "Ge", "Ge", "Si", "Si", "Si", "Si", "Si", "Si", "Ge", "Ge", "Ge", "Ge", "Ge", "Ge", "Si", "Si", "Si", "Si", "Si", "Si", "Ge", "Ge", "Ge", "Ge", "Ge", "Ge", "Si", "Si", "Si", "Si", "Si", "Si", "Ge", "Ge", "Ge", "Ge", "Ge", "Ge", "Si", "Si", "Si", "Si", "Si", "Si", "Ge", "Ge", "Ge", "Ge", "Ge", "Ge", "Si", "Si", "Si", "Si", "Si", "Si", "Si", "Si", "Re", "Re", "Re", "Re", "B", "B", "B", "Re", "Re", "B", "Re", "Re", "Re", "Re", "Re", "Re", "Re", "Re", "Re", "Re", "B", "B", "B", "B", "Re", "Re", "Re", "Re", "Re", "Re", "Re", "Re", "Re", "Re", "Re", "Re", "Re", "Re", "Re", "Re", "B", "B", "B", "B", "Re", "Re", "Re", "Re", "Re", "Re", "Re", "Re", "B", "B", "B", "B", "Re", "Re", "Re", "Re", "Re", "Re", "Re", "Re", "Re", "Re", "Re", "Re", "Re", "Re", "Re", "Re", "B", "B", "B", "B", "Re", "Re", "Re", "Re", "Re", "Re", "Re", "Re", "B", "B", "B", "B", "Re", "Re", "Re", "Re", "Re", "Re", "Re", "Re"], "cartesian_positions_angstrom": [[-1.017, 2.286, -13.882], [0.934, 4.241, -13.904], [-3.978, 11.103, -13.855], [-5.942, 9.141, -13.857], [-9.053, 12.257, -13.868], [-7.086, 14.227, -13.857], [-2.192, 7.362, -13.864], [-4.15, 5.404, -13.847], [1.146, 2.061, -13.766], [3.115, 4.04, -13.744], [-3.756, 8.917, -13.721], [-5.713, 6.96, -13.72], [0.331, 6.822, -13.177], [-6.53, 11.702, -13.168], [-1.634, 4.849, -13.17], [-8.526, 9.761, -13.128], [2.563, 2.619, -12.113], [-4.322, 7.518, -12.047], [0.615, 0.669, -12.062], [-2.367, 9.49, -12.045], [-0.19, 5.378, -11.655], [-7.144, 10.303, -11.529], [-2.16, 3.432, -11.572], [-5.149, 12.301, -11.51], [1.921, 5.227, -11.525], [-6.944, 8.169, -11.469], [-4.995, 10.134, -11.487], [-0.036, 3.266, -11.433], [-8.632, 11.915, -11.336], [-1.756, 6.934, -11.361], [-3.697, 4.943, -11.266], [-6.716, 13.809, -11.266], [-6.479, 11.638, -9.974], [0.468, 6.573, -9.957], [-1.444, 4.748, -9.946], [1.935, 3.367, -9.875], [-5.222, 8.369, -9.711], [-8.395, 9.694, -9.615], [-10.418, 11.706, -9.66], [-1.631, 8.796, -9.659], [-3.479, 6.751, -9.578], [-3.396, 10.454, -9.496], [-0.478, 1.669, -9.466], [-1.907, 3.621, -7.808], [-2.031, 7.639, -7.596], [-5.903, 11.222, -7.57], [1.99, 3.105, -7.493], [-9.813, 12.305, -7.435], [-5.852, 8.69, -7.423], [-7.847, 7.881, -6.304], [-7.821, 11.761, -6.222], [0.054, 7.79, -6.321], [-3.942, 7.905, -6.204], [-0.027, -0.022, -6.222], [-0.005, 3.856, -6.307], [-7.841, 9.802, -4.852], [-7.841, 13.722, -4.852], [-3.921, 5.881, -4.852], [-3.921, 9.802, -4.852], [0.0, 1.96, -4.852], [0.0, 5.881, -4.852], [-5.881, 5.881, -3.465], [-5.881, 9.802, -3.465], [1.96, 5.881, -3.465], [-1.96, 5.881, -3.465], [-9.802, 9.802, -3.465], [1.96, 1.96, -3.465], [-5.881, 7.841, -2.079], [-5.881, 11.762, -2.079], [-1.96, 3.921, -2.079], [-1.96, 7.841, -2.079], [-9.802, 11.762, -2.079], [1.96, 3.921, -2.079], [0.0, 7.841, -0.693], [-3.921, 7.841, -0.693], [0.0, 0.0, -0.693], [0.0, 3.921, -0.693], [-3.921, 11.762, -0.693], [-7.841, 11.762, -0.693], [-3.921, 5.881, 0.693], [-3.921, 9.802, 0.693], [0.0, 1.96, 0.693], [0.0, 5.881, 0.693], [-7.841, 9.802, 0.693], [-7.841, 13.722, 0.693], [1.96, 5.881, 2.079], [-1.96, 5.881, 2.079], [-9.802, 9.802, 2.079], [1.96, 1.96, 2.079], [-5.881, 5.881, 2.079], [-5.881, 9.802, 2.079], [-1.96, 3.921, 3.465], [-1.96, 7.841, 3.465], [-9.802, 11.762, 3.465], [1.96, 3.921, 3.465], [-5.881, 7.841, 3.465], [-5.881, 11.762, 3.465], [0.0, 0.0, 4.852], [0.0, 3.921, 4.852], [-3.921, 11.762, 4.852], [-7.841, 11.762, 4.852], [0.0, 7.841, 4.852], [-3.921, 7.841, 4.852], [-0.013, 1.973, 6.256], [-0.023, 5.888, 6.224], [-7.832, 9.792, 6.28], [-7.794, 13.678, 6.24], [-3.874, 5.892, 6.219], [-4.013, 9.812, 6.23], [-1.981, 9.773, 7.455], [-2.016, 2.156, 7.623], [1.989, 1.932, 7.598], [-1.931, 5.897, 7.674], [-5.872, 13.497, 7.697], [-5.904, 9.861, 7.766], [2.028, 4.037, 8.809], [-5.81, 7.727, 8.884], [-9.914, 11.616, 8.835], [-1.754, 7.939, 8.902], [-2.008, 4.018, 9.208], [-5.696, 11.674, 9.649], [-3.755, 7.625, 10.114], [3.871, 3.949, 10.344], [-0.025, 4.53, 10.481], [1.461, 2.698, 10.777], [-7.204, 7.426, 10.845], [-0.28, 8.202, 10.83], [-8.9, 11.208, 10.919], [-5.034, 9.465, 10.961], [-1.995, 4.088, 12.094], [-6.77, 10.948, 12.128], [-8.738, 9.003, 12.128], [0.079, 6.135, 12.223], [-3.439, 5.684, 12.259], [-10.341, 10.474, 12.243], [-8.28, 12.558, 12.341], [-10.48, 12.68, 12.338], [-5.599, 5.849, 12.392], [-1.567, 7.587, 12.322], [-8.561, 14.731, 12.441], [-3.721, 7.865, 12.504], [0.578, 3.567, 12.888], [-1.361, 1.617, 12.961], [-6.266, 8.454, 12.993], [-4.244, 10.406, 13.056], [-2.067, 6.209, 13.966], [-6.94, 13.082, 13.958], [-8.905, 11.122, 13.979], [-4.02, 4.277, 14.023], [2.038, 4.084, 14.562], [0.06, 2.138, 14.592], [-4.817, 8.973, 14.677], [-6.773, 7.047, 14.706], [-1.506, 3.706, 14.7], [0.464, 5.654, 14.721], [-8.377, 8.637, 14.724], [-6.409, 10.584, 14.724], [-2.615, 8.766, 14.782], [-4.6, 6.778, 14.778], [-9.521, 13.664, 14.757], [-11.451, 11.718, 14.774], [-4.139, 10.266, 16.433], [-6.095, 8.313, 16.44], [-1.188, 1.43, 16.404], [0.772, 3.394, 16.395], [-7.893, 12.065, 16.403], [-9.851, 10.104, 16.421], [-1.031, 7.154, 16.424], [-2.992, 5.193, 16.428], [-5.714, 11.844, 16.489], [-7.675, 9.892, 16.494], [-2.769, 3.017, 16.469], [-0.817, 4.974, 16.477], [-5.539, 5.784, 17.208], [-3.573, 7.738, 17.207], [-10.435, 12.645, 17.198], [-8.475, 14.601, 17.195], [-6.307, 10.481, 18.181], [-8.268, 8.516, 18.179], [0.557, 5.571, 18.16], [-1.404, 3.608, 18.163], [-2.218, 8.341, 18.904], [-4.178, 6.382, 18.902], [-11.037, 11.283, 18.886], [-9.077, 13.243, 18.89], [-3.956, 4.199, 18.941], [-1.996, 6.159, 18.939], [-8.855, 11.061, 18.93], [-6.894, 13.02, 18.938], [-3.794, 9.92, 18.951], [-5.754, 7.96, 18.954], [-0.855, 1.101, 18.924], [1.105, 3.062, 18.924], [-5.443, 5.686, 20.648], [-3.483, 7.645, 20.649], [-10.346, 12.552, 20.63], [-8.387, 14.513, 20.632], [-5.287, 11.413, 20.631], [-7.249, 9.453, 20.633], [-2.346, 2.591, 20.617], [-0.388, 4.551, 20.618], [-7.023, 7.265, 20.698], [-5.063, 9.226, 20.701], [-0.163, 2.367, 20.676], [1.797, 4.328, 20.673], [-2.931, 5.135, 21.404], [-0.97, 7.094, 21.4], [-7.835, 11.999, 21.388], [-9.796, 10.042, 21.392], [-3.706, 9.828, 22.395], [-5.668, 7.867, 22.394], [-0.763, 1.009, 22.367], [1.195, 2.971, 22.373], [-3.537, 3.771, 23.095], [-1.568, 5.74, 23.094], [-8.426, 10.636, 23.084], [-6.468, 12.587, 23.072], [-1.35, 3.554, 23.129], [0.613, 5.515, 23.126], [-6.251, 10.412, 23.143], [-8.212, 8.453, 23.141], [-5.114, 5.354, 23.167], [-3.156, 7.314, 23.171], [-10.005, 12.216, 23.151], [-8.048, 14.172, 23.154]]}}], "run_times": ["structure search with the learned potential PET-MAD, 5 runs (135 to 264 atoms): 741 to 1,253 s each on 16 vCPUs (AMD EPYC).", "r²SCAN relaxation in our DFT code (264 atoms): 714 s on 60 vCPUs (Intel Xeon).", "r²SCAN single point in our DFT code (264 atoms): 384 s on 60 vCPUs (AMD EPYC).", "r²SCAN relaxation in our DFT code, 2 runs (205 to 225 atoms): 433 to 823 s each on 16 vCPUs (AMD EPYC).", "r²SCAN single point in our DFT code, 2 runs (205 to 225 atoms): 183 to 596 s each on 60 vCPUs (AMD EPYC, Intel Xeon)."]}